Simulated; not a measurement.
{"material": "MgRh on Ge(110)", "family": "metallic compounds on silicon and germanium", "design": {"semiconductor": "Ge", "face": "(110)", "contact": "MgRh"}, "name": "MgRh on Ge(110)", "semiconductor": "Ge", "semiconductor_face": "(110)", "contact": "MgRh", "contact_structure": "relaxed from COD 1539836", "contact_space_group": "Pm-3m", "spin": "none, so any magnetic order is left out", "terminating_element": null, "segregated_element": null, "method": "Periodic cells of alternating semiconductor and contact, each with two interfaces and its own orientation of the contact, which takes the strain. The learned potential PET-MAD chose each cell's endings and arrangement. Our DFT code then relaxed all but the semiconductor's middle in r²SCAN (PAW, 480 eV). A barrier joins r²SCAN's Fermi level to the bulk's HSE06 band edges through the electrostatic potential in that middle, with spin–orbit coupling in the valence edge. It and the interface energy are means of the cell's two interfaces. The interface energy is against the bulk semiconductor and the strained contact, whose strain energy is the learned potential's, at the chemical potentials given, which are in the middle of any range that is left free, and against the pure element for any added atoms. That with no reservoir has each cell at the potentials that favour it least, of those that the two crystals allow. A relaxation has settled once its forces are under 0.12 eV/Å and the next step promises under 0.03 eV, or once they are under 0.35 eV/Å and two steps have gained under 0.03 eV.", "check_against_measurements": {"summary": "This method failed its comparison with measurements on such contacts. Against published barriers of 12 compound contacts on Si and Ge, half of them sputtered nitrides and most with one reading, it was 0.30 eV off (root mean square). The difference between two contacts was 0.36 eV off, which is worse than the 0.26 eV of predicting none, and had the right sign in only 7 of 18 pairs that differ by 0.2 eV or more. Three of the nitrides, including the worst miss, had an amorphous layer at the interface, which the calculation lacks, but it fails without them too. SiGe and interface energies are unchecked. So these values are this method's, and aren't known to be a real contact's.", "properties": {}}, "known_limit": "In the comparison with measurements, six of the seven contacts on Ge whose electron barriers were calculated under 0.35 eV measure 0.49 to 0.60 eV. So a low calculated electron barrier on Ge, or a high one for holes, is probably not a real contact's.", "notes": ["every interface is clean and at 0 K; the search lets the outer 3 to 4 Å of each crystal mix, which for a reactive metal can take up most or all of the contact, as that may be only 11 Å thick", "the search is short and can miss the lowest arrangement, and the barriers have no image lowering or band bending", "the k-mesh is shifted to leave out the zone's centre, so states at a band's very edge aren't sampled; a negative barrier means that the Fermi level lies in the band, and its size is rough", "VASP supplied the band edges' small steps from the k-mesh to the true extrema, and the spin–orbit shift"], "caution": "Some of these results are doubtful; see the notes after them.", "electron_barrier_eV": 0.63, "hole_barrier_eV": 0.02, "hse06_band_gap_eV": 0.65, "interface_energy_J_per_m2": -0.22, "interface_energy_with_no_reservoir_J_per_m2": 0.03, "values_are": "means over the cells", "cells_without_a_result": 0, "barrier_standard_error_eV": 0.07, "barrier_standard_error_is": "from the 0.14 eV by which such a contact's cells usually scatter", "chemical_potentials_against_the_elements_eV": {"Ge": 0.0, "Mg": -0.47, "Rh": -0.47}, "cells": [{"contact_face": "(100)", "contact_strains_percent": [6.0, -0.0], "area_angstrom2": 91.1, "formula": "Ge112Mg38Rh45", "electron_barrier_eV": 0.57, "hole_barrier_eV": 0.08, "interface_energy_J_per_m2": -0.35, "k_mesh": [4, 4, 1], "largest_force_eV_per_angstrom": 0.043, "relaxation_settled": true, "thickest_mixed_layer_angstrom": 0.4, "contact_atoms": 83, "contact_atoms_over_3.6_angstrom_from_the_semiconductors": 47, "structure_from_the_learned_potential": {"lattice_angstrom": [[8.027, 5.676, 0.0], [-8.027, 5.676, 0.0], [-2.02, -2.847, 41.637]], "species": ["Rh", "Rh", "Rh", "Rh", "Rh", "Rh", "Rh", "Rh", "Rh", "Mg", "Mg", "Mg", "Mg", "Mg", "Mg", "Mg", "Mg", "Mg", "Rh", "Rh", "Rh", "Rh", "Rh", "Rh", "Rh", "Rh", "Rh", "Ge", "Ge", "Ge", "Ge", "Ge", "Ge", "Ge", "Ge", "Mg", "Ge", "Ge", "Ge", "Ge", "Ge", "Ge", "Ge", "Ge", "Ge", "Ge", "Ge", "Ge", "Ge", "Ge", "Ge", "Ge", "Ge", "Ge", "Ge", "Ge", "Ge", "Ge", "Ge", "Ge", "Ge", "Ge", "Ge", "Ge", "Ge", "Ge", "Ge", "Ge", "Ge", "Ge", "Ge", "Ge", "Ge", "Ge", "Ge", "Ge", "Ge", "Ge", "Ge", "Ge", "Ge", "Ge", "Ge", "Ge", "Ge", "Ge", "Ge", "Ge", "Ge", "Ge", "Ge", "Ge", "Ge", "Ge", "Ge", "Ge", "Ge", "Ge", "Ge", "Ge", "Ge", "Ge", "Ge", "Ge", "Ge", "Ge", "Ge", "Ge", "Ge", "Ge", "Ge", "Ge", "Ge", "Ge", "Ge", "Ge", "Ge", "Ge", "Ge", "Ge", "Ge", "Ge", "Ge", "Ge", "Ge", "Ge", "Ge", "Ge", "Ge", "Ge", "Ge", "Ge", "Mg", "Ge", "Ge", "Ge", "Ge", "Ge", "Ge", "Ge", "Ge", "Rh", "Rh", "Rh", "Rh", "Rh", "Rh", "Rh", "Rh", "Rh", "Mg", "Mg", "Mg", "Mg", "Mg", "Mg", "Mg", "Mg", "Mg", "Rh", "Rh", "Rh", "Rh", "Rh", "Rh", "Rh", "Rh", "Rh", "Mg", "Mg", "Mg", "Mg", "Mg", "Mg", "Mg", "Mg", "Mg", "Rh", "Rh", "Rh", "Rh", "Rh", "Rh", "Rh", "Rh", "Rh", "Mg", "Mg", "Mg", "Mg", "Mg", "Mg", "Mg", "Mg", "Mg"], "cartesian_positions_angstrom": [[-2.111, 4.818, -18.827], [4.123, 7.958, -18.827], [-3.006, 9.225, -18.816], [-0.321, 7.339, -18.819], [2.334, 5.436, -18.819], [0.542, 2.916, -18.796], [1.473, 9.859, -18.797], [6.796, 6.087, -18.796], [-4.782, 6.688, -18.797], [2.785, 3.224, -17.396], [-0.77, 9.553, -17.397], [-1.721, 2.626, -17.37], [-4.292, 4.477, -17.369], [1.92, 7.624, -17.36], [0.093, 5.154, -17.36], [-2.516, 7.023, -17.354], [4.529, 5.755, -17.355], [-7.019, 6.389, -17.292], [1.633, 9.733, -15.676], [0.378, 3.042, -15.677], [6.569, 6.106, -15.622], [-4.558, 6.674, -15.619], [-3.004, 9.226, -15.594], [-0.269, 7.38, -15.527], [2.278, 5.394, -15.528], [4.113, 7.917, -15.508], [-2.102, 4.856, -15.51], [2.624, 3.052, -14.638], [-0.614, 9.726, -14.641], [-1.683, 2.542, -14.425], [-4.334, 4.558, -14.426], [1.927, 7.606, -14.362], [0.081, 5.167, -14.362], [4.459, 5.636, -14.341], [-2.449, 7.138, -14.339], [1.002, 0.716, -14.275], [2.075, 3.026, -12.136], [-0.064, 9.753, -12.14], [4.144, 4.431, -12.069], [-2.129, 8.344, -12.07], [-4.078, 4.153, -12.007], [-1.936, 2.949, -12.005], [1.969, 8.369, -11.993], [0.041, 4.41, -11.992], [2.018, 1.443, -10.174], [-0.002, 11.33, -10.172], [-1.965, 1.442, -10.066], [-4.048, 5.654, -10.064], [-2.051, 7.062, -9.998], [4.062, 5.714, -9.997], [2.017, 7.058, -9.962], [-0.006, 5.718, -9.959], [2.009, 2.808, -8.077], [0.003, 9.965, -8.077], [-1.997, 2.837, -8.035], [-4.02, 4.258, -8.034], [-2.005, 8.52, -8.025], [4.017, 4.252, -8.027], [2.001, 8.528, -8.012], [0.009, 4.242, -8.012], [2.007, 7.095, -6.02], [-2.007, 7.095, -6.02], [6.02, 7.095, -6.02], [-6.02, 7.095, -6.02], [-4.013, 5.676, -6.02], [0.0, 0.0, -6.02], [0.0, 5.676, -6.02], [4.013, 5.676, -6.02], [-4.013, 4.257, -4.013], [0.0, 9.932, -4.013], [0.0, 4.257, -4.013], [4.013, 4.257, -4.013], [-2.007, 8.514, -4.013], [2.007, 2.838, -4.013], [2.007, 8.514, -4.013], [-2.007, 2.838, -4.013], [-2.007, 7.095, -2.007], [-6.02, 7.095, -2.007], [2.007, 7.095, -2.007], [6.02, 7.095, -2.007], [-8.027, 5.676, -2.007], [4.013, 5.676, -2.007], [-4.013, 5.676, -2.007], [0.0, 5.676, -2.007], [0.0, 9.932, 0.0], [4.013, 4.257, 0.0], [-4.013, 4.257, 0.0], [0.0, 4.257, 0.0], [2.007, 2.838, 0.0], [-2.007, 2.838, 0.0], [-2.007, 8.514, 0.0], [2.007, 8.514, 0.0], [-6.02, 7.095, 2.007], [6.02, 7.095, 2.007], [-2.007, 7.095, 2.007], [2.007, 7.095, 2.007], [4.013, 5.676, 2.007], [0.0, 5.676, 2.007], [-8.027, 5.676, 2.007], [-4.013, 5.676, 2.007], [4.013, 4.257, 4.013], [0.0, 4.257, 4.013], [0.0, 9.932, 4.013], [-4.013, 4.257, 4.013], [-2.007, 2.838, 4.013], [2.007, 8.514, 4.013], [2.007, 2.838, 4.013], [-2.007, 8.514, 4.013], [6.02, 7.095, 6.02], [2.007, 7.095, 6.02], [-6.02, 7.095, 6.02], [-2.007, 7.095, 6.02], [0.0, 5.676, 6.02], [-4.013, 5.676, 6.02], [4.013, 5.676, 6.02], [0.0, 0.0, 6.02], [0.007, 4.208, 7.967], [-2.022, 2.882, 7.968], [-4.065, 4.225, 7.997], [2.053, 2.869, 7.995], [4.055, 4.27, 8.043], [1.962, 8.497, 8.046], [-0.0, 9.967, 8.118], [-2.008, 8.478, 8.118], [-0.041, 5.536, 9.982], [-1.969, 1.551, 9.981], [4.077, 5.772, 9.988], [1.941, 6.989, 9.989], [2.128, 1.58, 10.062], [-4.129, 5.512, 10.067], [0.063, 0.166, 10.112], [-2.064, 6.933, 10.119], [-1.016, 9.211, 12.247], [2.44, 2.792, 12.325], [-4.46, 4.293, 12.326], [-0.084, 4.759, 12.345], [-1.934, 2.32, 12.345], [4.328, 5.369, 12.408], [1.678, 7.386, 12.41], [-7.42, 5.878, 12.621], [-2.633, 6.877, 12.631], [3.909, 7.684, 13.494], [2.098, 5.075, 13.495], [0.261, 2.547, 13.512], [-2.281, 4.533, 13.514], [-5.031, 6.381, 13.581], [1.452, 9.501, 13.603], [4.546, 3.256, 13.606], [6.387, 5.87, 13.659], [-0.383, 6.882, 13.661], [-1.01, 9.215, 15.272], [-4.533, 4.174, 15.339], [2.51, 2.906, 15.341], [-1.924, 2.305, 15.344], [-0.096, 4.774, 15.346], [1.718, 7.304, 15.353], [4.288, 5.452, 15.354], [-2.788, 6.704, 15.385], [-7.261, 6.05, 15.381], [-3.25, 8.915, 16.78], [1.226, 9.515, 16.781], [-0.546, 7.011, 16.782], [6.549, 5.743, 16.781], [-2.34, 4.49, 16.805], [0.316, 2.588, 16.805], [-5.026, 6.377, 16.802], [3.898, 7.645, 16.812], [2.105, 5.11, 16.812], [-1.9, 2.272, 18.32], [-0.122, 4.806, 18.32], [1.663, 7.324, 18.32], [-7.26, 6.052, 18.314], [2.561, 2.905, 18.315], [4.341, 5.431, 18.319], [-4.584, 4.175, 18.315], [-2.79, 6.703, 18.315], [-1.012, 9.215, 18.29], [3.892, 7.64, 19.81], [-2.354, 4.488, 19.809], [-0.57, 7.019, 19.809], [6.572, 5.736, 19.809], [0.33, 2.591, 19.81], [2.11, 5.114, 19.81], [1.207, 9.529, 19.809], [-5.026, 6.378, 19.809], [-3.232, 8.902, 19.81], [-1.901, 2.273, 21.301], [-0.124, 4.807, 21.301], [1.662, 7.325, 21.301], [-7.26, 6.053, 21.307], [2.56, 2.905, 21.306], [4.341, 5.432, 21.302], [-4.584, 4.176, 21.306], [-2.79, 6.703, 21.307], [-1.012, 9.216, 21.329]]}, "structure_relaxed_in_r2scan": {"lattice_angstrom": [[8.027, 5.676, 0.0], [-8.027, 5.676, 0.0], [-2.018, -2.848, 41.609]], "species": ["Rh", "Rh", "Rh", "Rh", "Rh", "Rh", "Rh", "Rh", "Rh", "Mg", "Mg", "Mg", "Mg", "Mg", "Mg", "Mg", "Mg", "Mg", "Rh", "Rh", "Rh", "Rh", "Rh", "Rh", "Rh", "Rh", "Rh", "Ge", "Ge", "Ge", "Ge", "Ge", "Ge", "Ge", "Ge", "Mg", "Ge", "Ge", "Ge", "Ge", "Ge", "Ge", "Ge", "Ge", "Ge", "Ge", "Ge", "Ge", "Ge", "Ge", "Ge", "Ge", "Ge", "Ge", "Ge", "Ge", "Ge", "Ge", "Ge", "Ge", "Ge", "Ge", "Ge", "Ge", "Ge", "Ge", "Ge", "Ge", "Ge", "Ge", "Ge", "Ge", "Ge", "Ge", "Ge", "Ge", "Ge", "Ge", "Ge", "Ge", "Ge", "Ge", "Ge", "Ge", "Ge", "Ge", "Ge", "Ge", "Ge", "Ge", "Ge", "Ge", "Ge", "Ge", "Ge", "Ge", "Ge", "Ge", "Ge", "Ge", "Ge", "Ge", "Ge", "Ge", "Ge", "Ge", "Ge", "Ge", "Ge", "Ge", "Ge", "Ge", "Ge", "Ge", "Ge", "Ge", "Ge", "Ge", "Ge", "Ge", "Ge", "Ge", "Ge", "Ge", "Ge", "Ge", "Ge", "Ge", "Ge", "Ge", "Ge", "Ge", "Mg", "Ge", "Ge", "Ge", "Ge", "Ge", "Ge", "Ge", "Ge", "Rh", "Rh", "Rh", "Rh", "Rh", "Rh", "Rh", "Rh", "Rh", "Mg", "Mg", "Mg", "Mg", "Mg", "Mg", "Mg", "Mg", "Mg", "Rh", "Rh", "Rh", "Rh", "Rh", "Rh", "Rh", "Rh", "Rh", "Mg", "Mg", "Mg", "Mg", "Mg", "Mg", "Mg", "Mg", "Mg", "Rh", "Rh", "Rh", "Rh", "Rh", "Rh", "Rh", "Rh", "Rh", "Mg", "Mg", "Mg", "Mg", "Mg", "Mg", "Mg", "Mg", "Mg"], "cartesian_positions_angstrom": [[-2.107, 4.82, -18.833], [4.119, 7.956, -18.833], [-3.007, 9.226, -18.806], [-0.314, 7.342, -18.816], [2.326, 5.434, -18.816], [0.543, 2.913, -18.794], [1.47, 9.863, -18.794], [6.794, 6.081, -18.783], [-4.781, 6.695, -18.783], [2.781, 3.23, -17.372], [-0.768, 9.545, -17.372], [-1.73, 2.629, -17.358], [-4.285, 4.472, -17.357], [1.921, 7.622, -17.348], [0.091, 5.153, -17.348], [-2.506, 7.022, -17.341], [4.518, 5.754, -17.342], [-7.02, 6.388, -17.283], [1.644, 9.744, -15.658], [0.368, 3.031, -15.658], [6.587, 6.094, -15.62], [-4.575, 6.682, -15.62], [-3.008, 9.226, -15.581], [-0.249, 7.374, -15.536], [2.262, 5.4, -15.536], [4.115, 7.92, -15.516], [-2.104, 4.855, -15.516], [2.616, 3.051, -14.6], [-0.604, 9.724, -14.6], [-1.694, 2.518, -14.394], [-4.321, 4.582, -14.393], [1.936, 7.592, -14.332], [0.075, 5.182, -14.333], [4.451, 5.643, -14.324], [-2.44, 7.131, -14.324], [1.006, 0.712, -14.267], [2.088, 3.046, -12.106], [-0.079, 9.728, -12.106], [4.162, 4.455, -12.052], [-2.153, 8.319, -12.051], [-4.08, 4.152, -11.989], [-1.937, 2.946, -11.989], [1.965, 8.36, -11.977], [0.044, 4.414, -11.977], [2.019, 1.443, -10.155], [-0.011, 11.329, -10.154], [-1.967, 1.444, -10.048], [-4.051, 5.652, -10.048], [-2.055, 7.056, -9.974], [4.063, 5.716, -9.973], [2.017, 7.051, -9.95], [-0.008, 5.721, -9.949], [1.999, 2.818, -8.068], [0.008, 9.953, -8.067], [-1.997, 2.842, -8.026], [-4.022, 4.254, -8.026], [-2.006, 8.525, -8.016], [4.013, 4.246, -8.016], [2.007, 8.527, -8.007], [0.001, 4.244, -8.008], [2.007, 7.095, -6.02], [-2.007, 7.095, -6.02], [6.02, 7.095, -6.02], [-6.02, 7.095, -6.02], [-4.013, 5.676, -6.02], [0.0, 0.0, -6.02], [0.0, 5.676, -6.02], [4.013, 5.676, -6.02], [-4.013, 4.257, -4.013], [0.0, 9.932, -4.013], [0.0, 4.257, -4.013], [4.013, 4.257, -4.013], [-2.007, 8.514, -4.013], [2.007, 2.838, -4.013], [2.007, 8.514, -4.013], [-2.007, 2.838, -4.013], [-2.007, 7.095, -2.007], [-6.02, 7.095, -2.007], [2.007, 7.095, -2.007], [6.02, 7.095, -2.007], [-8.027, 5.676, -2.007], [4.013, 5.676, -2.007], [-4.013, 5.676, -2.007], [0.0, 5.676, -2.007], [0.0, 9.932, 0.0], [4.013, 4.257, 0.0], [-4.013, 4.257, 0.0], [0.0, 4.257, 0.0], [2.007, 2.838, 0.0], [-2.007, 2.838, 0.0], [-2.007, 8.514, 0.0], [2.007, 8.514, 0.0], [-6.02, 7.095, 2.007], [6.02, 7.095, 2.007], [-2.007, 7.095, 2.007], [2.007, 7.095, 2.007], [4.013, 5.676, 2.007], [0.0, 5.676, 2.007], [-8.027, 5.676, 2.007], [-4.013, 5.676, 2.007], [4.013, 4.257, 4.013], [0.0, 4.257, 4.013], [0.0, 9.932, 4.013], [-4.013, 4.257, 4.013], [-2.007, 2.838, 4.013], [2.007, 8.514, 4.013], [2.007, 2.838, 4.013], [-2.007, 8.514, 4.013], [6.02, 7.095, 6.02], [2.007, 7.095, 6.02], [-6.02, 7.095, 6.02], [-2.007, 7.095, 6.02], [0.0, 5.676, 6.02], [-4.013, 5.676, 6.02], [4.013, 5.676, 6.02], [0.0, 0.0, 6.02], [0.006, 4.209, 7.96], [-2.017, 2.885, 7.961], [-4.062, 4.218, 7.982], [2.052, 2.878, 7.98], [4.053, 4.274, 8.038], [1.964, 8.495, 8.04], [0.007, 9.964, 8.112], [-2.016, 8.481, 8.111], [-0.048, 5.529, 9.976], [-1.965, 1.561, 9.974], [4.077, 5.775, 9.98], [1.937, 6.99, 9.98], [2.146, 1.606, 10.051], [-4.154, 5.488, 10.056], [0.074, 0.186, 10.09], [-2.081, 6.914, 10.097], [-1.014, 9.212, 12.248], [2.432, 2.8, 12.318], [-4.453, 4.285, 12.32], [-0.077, 4.745, 12.324], [-1.94, 2.334, 12.325], [4.317, 5.347, 12.385], [1.693, 7.411, 12.386], [-7.429, 5.879, 12.592], [-2.622, 6.877, 12.601], [3.909, 7.684, 13.51], [2.1, 5.076, 13.509], [0.244, 2.553, 13.528], [-2.262, 4.527, 13.528], [-5.027, 6.38, 13.573], [1.434, 9.51, 13.612], [4.566, 3.248, 13.614], [6.38, 5.857, 13.65], [-0.372, 6.895, 13.649], [-1.011, 9.215, 15.272], [-4.523, 4.175, 15.334], [2.5, 2.906, 15.335], [-1.926, 2.305, 15.341], [-0.095, 4.775, 15.341], [1.724, 7.3, 15.35], [4.28, 5.457, 15.35], [-2.786, 6.697, 15.367], [-7.264, 6.059, 15.365], [-3.25, 8.909, 16.776], [1.227, 9.523, 16.776], [-0.547, 7.015, 16.788], [6.552, 5.74, 16.787], [-2.331, 4.494, 16.81], [0.308, 2.585, 16.81], [-5.025, 6.378, 16.799], [3.902, 7.648, 16.826], [2.103, 5.109, 16.827], [-1.901, 2.272, 18.314], [-0.122, 4.808, 18.314], [1.657, 7.332, 18.31], [-7.256, 6.055, 18.301], [2.56, 2.903, 18.306], [4.347, 5.425, 18.31], [-4.583, 4.178, 18.305], [-2.794, 6.701, 18.301], [-1.012, 9.216, 18.279], [3.886, 7.634, 19.802], [-2.354, 4.488, 19.802], [-0.578, 7.028, 19.801], [6.582, 5.728, 19.802], [0.33, 2.592, 19.802], [2.117, 5.122, 19.802], [1.201, 9.534, 19.802], [-5.025, 6.378, 19.802], [-3.224, 8.897, 19.802], [-1.901, 2.272, 21.29], [-0.123, 4.808, 21.29], [1.657, 7.331, 21.294], [-7.256, 6.055, 21.303], [2.56, 2.903, 21.298], [4.346, 5.425, 21.294], [-4.583, 4.178, 21.298], [-2.794, 6.7, 21.302], [-1.012, 9.216, 21.324]]}}, {"contact_face": "(100)", "contact_strains_percent": [2.7, -3.2], "area_angstrom2": 113.9, "formula": "Ge140Mg52Rh60", "electron_barrier_eV": 0.62, "hole_barrier_eV": 0.04, "interface_energy_J_per_m2": -0.21, "k_mesh": [4, 2, 1], "largest_force_eV_per_angstrom": 0.03, "relaxation_settled": true, "thickest_mixed_layer_angstrom": 2.0, "contact_atoms": 112, "contact_atoms_over_3.6_angstrom_from_the_semiconductors": 62, "structure_from_the_learned_potential": {"lattice_angstrom": [[-8.027, 5.676, 0.0], [-4.013, -11.351, 0.0], [-2.813, 5.628, 41.977]], "species": ["Rh", "Rh", "Rh", "Rh", "Rh", "Rh", "Rh", "Rh", "Rh", "Rh", "Rh", "Rh", "Mg", "Mg", "Mg", "Mg", "Mg", "Mg", "Mg", "Mg", "Mg", "Mg", "Mg", "Mg", "Rh", "Rh", "Rh", "Rh", "Rh", "Rh", "Rh", "Rh", "Rh", "Rh", "Rh", "Rh", "Ge", "Ge", "Ge", "Ge", "Ge", "Ge", "Ge", "Ge", "Ge", "Ge", "Ge", "Mg", "Mg", "Ge", "Ge", "Ge", "Ge", "Ge", "Ge", "Ge", "Ge", "Ge", "Ge", "Ge", "Ge", "Ge", "Ge", "Ge", "Ge", "Ge", "Ge", "Ge", "Ge", "Ge", "Ge", "Ge", "Ge", "Ge", "Ge", "Ge", "Ge", "Ge", "Ge", "Ge", "Ge", "Ge", "Ge", "Ge", "Ge", "Ge", "Ge", "Ge", "Ge", "Ge", "Ge", "Ge", "Ge", "Ge", "Ge", "Ge", "Ge", "Ge", "Ge", "Ge", "Ge", "Ge", "Ge", "Ge", "Ge", "Ge", "Ge", "Ge", "Ge", "Ge", "Ge", "Ge", "Ge", "Ge", "Ge", "Ge", "Ge", "Ge", "Ge", "Ge", "Ge", "Ge", "Ge", "Ge", "Ge", "Ge", "Ge", "Ge", "Ge", "Ge", "Ge", "Ge", "Ge", "Ge", "Ge", "Ge", "Ge", "Ge", "Ge", "Ge", "Ge", "Ge", "Ge", "Ge", "Ge", "Ge", "Ge", "Ge", "Ge", "Ge", "Ge", "Ge", "Ge", "Ge", "Ge", "Ge", "Ge", "Ge", "Ge", "Ge", "Ge", "Ge", "Ge", "Ge", "Ge", "Ge", "Ge", "Mg", "Ge", "Ge", "Ge", "Mg", "Ge", "Ge", "Ge", "Ge", "Ge", "Ge", "Ge", "Ge", "Rh", "Rh", "Rh", "Rh", "Rh", "Rh", "Rh", "Rh", "Rh", "Rh", "Rh", "Rh", "Mg", "Mg", "Mg", "Mg", "Mg", "Mg", "Mg", "Mg", "Mg", "Mg", "Mg", "Mg", "Rh", "Rh", "Rh", "Rh", "Rh", "Rh", "Rh", "Rh", "Rh", "Rh", "Rh", "Rh", "Mg", "Mg", "Mg", "Mg", "Mg", "Mg", "Mg", "Mg", "Mg", "Mg", "Mg", "Mg", "Rh", "Rh", "Rh", "Rh", "Rh", "Rh", "Rh", "Rh", "Rh", "Rh", "Rh", "Rh", "Mg", "Mg", "Mg", "Mg", "Mg", "Mg", "Mg", "Mg", "Mg", "Mg", "Mg", "Mg"], "cartesian_positions_angstrom": [[-7.957, 5.048, -16.907], [-4.935, -5.354, -16.896], [-10.973, -3.456, -16.894], [-6.957, -1.588, -16.888], [-8.945, 2.208, -16.892], [-5.944, 1.264, -16.887], [-2.926, 0.316, -16.882], [-3.922, -2.533, -16.886], [-5.949, -8.192, -16.882], [-8.965, -7.247, -16.886], [-9.958, -0.638, -16.885], [-7.962, -4.398, -16.882], [-4.941, -0.655, -15.431], [-6.961, -6.278, -15.417], [-5.931, -3.471, -15.404], [-7.95, 0.297, -15.394], [-9.994, -5.339, -15.393], [-6.956, 3.172, -15.389], [-3.948, -7.228, -15.388], [-4.932, -10.087, -15.387], [-2.906, -4.422, -15.381], [-1.897, -1.592, -15.367], [-8.976, -2.524, -15.358], [-3.94, 2.225, -15.36], [-2.923, 0.266, -13.758], [-5.961, 1.173, -13.719], [-9.027, -7.227, -13.658], [-5.953, -8.04, -13.65], [-7.902, -4.418, -13.626], [-4.921, -5.312, -13.605], [-3.926, -2.531, -13.594], [-8.815, 2.196, -13.58], [-9.966, -0.67, -13.536], [-11.162, -3.357, -13.523], [-6.892, -1.678, -13.527], [-7.975, 5.036, -13.368], [-9.971, -5.26, -12.525], [-4.851, -0.585, -12.43], [-5.199, -9.978, -12.448], [-7.922, 0.196, -12.423], [-2.805, -4.331, -12.409], [-7.107, -6.358, -12.353], [-8.982, -2.602, -12.293], [-6.76, 2.999, -12.296], [-5.887, -3.511, -12.295], [-1.994, -1.597, -12.258], [-3.986, -7.097, -12.23], [-3.941, 2.205, -12.107], [-7.945, 5.328, -10.558], [-9.569, -4.085, -10.268], [-4.303, 0.119, -10.08], [-2.079, 1.236, -10.054], [-7.702, -5.673, -10.0], [-8.032, 0.246, -9.977], [-2.172, -4.324, -9.972], [-6.178, 1.832, -9.973], [-5.767, -4.26, -9.931], [-3.99, -5.955, -9.931], [-10.0, -2.904, -8.091], [-6.044, -8.621, -8.082], [-8.021, -1.398, -8.094], [-8.062, 4.403, -8.123], [-4.056, -1.338, -8.06], [-2.04, -2.758, -8.039], [-7.978, -7.099, -8.016], [-5.991, -2.793, -8.006], [-4.028, -7.254, -7.932], [-6.073, 3.008, -7.886], [-6.02, -4.257, -6.02], [-6.02, 1.419, -6.02], [-2.007, -4.257, -6.02], [-2.007, 1.419, -6.02], [-10.033, -4.257, -6.02], [-4.013, 0.0, -6.02], [-8.027, -5.676, -6.02], [0.0, 0.0, -6.02], [-4.013, -5.676, -6.02], [-8.027, 0.0, -6.02], [-4.013, -1.419, -4.013], [-8.027, -7.095, -4.013], [-8.027, 4.257, -4.013], [-4.013, -7.095, -4.013], [-8.027, -1.419, -4.013], [-6.02, -8.514, -4.013], [-6.02, -2.838, -4.013], [-10.033, -2.838, -4.013], [-2.007, -2.838, -4.013], [-6.02, 2.838, -4.013], [-2.007, 1.419, -2.007], [-6.02, -4.257, -2.007], [-10.033, -4.257, -2.007], [-2.007, -4.257, -2.007], [-6.02, 1.419, -2.007], [-4.013, -5.676, -2.007], [-4.013, 0.0, -2.007], [-8.027, 0.0, -2.007], [0.0, 0.0, -2.007], [-8.027, -5.676, -2.007], [-4.013, -7.095, 0.0], [-4.013, -1.419, 0.0], [-8.027, -1.419, 0.0], [-8.027, 4.257, 0.0], [-8.027, -7.095, 0.0], [-2.007, -2.838, 0.0], [-6.02, -8.514, 0.0], [-6.02, 2.838, 0.0], [-10.033, -2.838, 0.0], [-6.02, -2.838, 0.0], [-2.007, -4.257, 2.007], [-2.007, 1.419, 2.007], [-6.02, 1.419, 2.007], [-10.033, -4.257, 2.007], [-6.02, -4.257, 2.007], [0.0, 0.0, 2.007], [-4.013, -5.676, 2.007], [-8.027, -5.676, 2.007], [-8.027, 0.0, 2.007], [-4.013, 0.0, 2.007], [-8.027, 4.257, 4.013], [-4.013, -7.095, 4.013], [-8.027, -7.095, 4.013], [-8.027, -1.419, 4.013], [-4.013, -1.419, 4.013], [-10.033, -2.838, 4.013], [-2.007, -2.838, 4.013], [-6.02, -2.838, 4.013], [-6.02, 2.838, 4.013], [-6.02, -8.514, 4.013], [-10.033, -4.257, 6.02], [-2.007, -4.257, 6.02], [-6.02, -4.257, 6.02], [-6.02, 1.419, 6.02], [-2.007, 1.419, 6.02], [-8.027, 0.0, 6.02], [0.0, 0.0, 6.02], [-4.013, 0.0, 6.02], [-8.027, -5.676, 6.02], [-4.013, -5.676, 6.02], [-10.054, -2.822, 8.013], [-8.005, 4.254, 8.022], [-3.998, -1.449, 8.031], [-1.974, -2.837, 8.023], [-4.018, -7.059, 8.033], [-8.049, -1.423, 8.041], [-6.018, -8.495, 8.043], [-6.05, -2.848, 8.049], [-6.018, 2.793, 8.049], [-8.05, -7.083, 8.066], [-4.056, -5.488, 9.923], [-6.025, 1.221, 9.964], [-11.992, -5.672, 10.024], [-10.073, -4.207, 10.034], [-3.917, -0.039, 10.052], [-1.962, -4.218, 10.049], [-8.063, -5.616, 10.072], [-5.964, -9.909, 10.074], [-6.075, -4.135, 10.129], [-8.088, -0.098, 10.125], [-5.996, -8.287, 11.954], [-7.782, 4.21, 11.971], [-5.972, 2.522, 11.971], [-4.134, -6.722, 11.986], [-8.166, -7.209, 11.984], [-10.332, -2.78, 12.018], [-1.764, -2.807, 12.072], [-3.731, -1.192, 12.215], [-8.362, -1.334, 12.317], [-6.102, -3.1, 12.486], [-4.597, -5.464, 14.272], [-5.789, 1.368, 14.276], [-7.808, -4.493, 14.294], [-3.681, -2.635, 14.336], [-7.746, 4.985, 14.331], [-2.834, 0.114, 14.342], [-10.723, -3.536, 14.353], [-5.759, -8.356, 14.393], [-9.641, -0.647, 14.417], [-8.946, 2.206, 14.434], [-8.656, -7.191, 14.438], [-6.808, -1.567, 14.548], [-5.789, -3.588, 15.509], [-4.745, -10.195, 15.539], [-3.765, 2.138, 15.558], [-6.597, -6.388, 15.584], [-9.785, -5.392, 15.613], [-3.689, -7.364, 15.612], [-6.77, 3.165, 15.63], [-7.72, 0.403, 15.656], [-4.864, -0.557, 15.661], [-2.72, -4.586, 15.729], [-8.774, -2.575, 15.727], [-1.685, -1.574, 15.755], [-3.774, -2.56, 17.361], [-7.724, -4.485, 17.38], [-5.736, -8.258, 17.394], [-8.733, -7.302, 17.398], [-4.743, -5.417, 17.398], [-2.767, 0.287, 17.404], [-5.741, 1.246, 17.426], [-6.744, -1.631, 17.431], [-10.781, -3.524, 17.424], [-7.748, 5.009, 17.432], [-9.748, -0.691, 17.451], [-8.76, 2.178, 17.454], [-9.748, -5.409, 18.895], [-2.754, -4.454, 18.902], [-6.736, -6.359, 18.909], [-1.753, -1.609, 18.908], [-5.744, -3.525, 18.908], [-4.759, -10.138, 18.911], [-8.75, -2.589, 18.913], [-3.735, 2.166, 18.917], [-4.747, -0.676, 18.914], [-3.748, -7.302, 18.917], [-6.742, 3.115, 18.923], [-7.744, 0.275, 18.924], [-9.761, -0.676, 20.459], [-6.751, -1.626, 20.464], [-3.742, -2.567, 20.458], [-10.764, -3.519, 20.46], [-7.751, -4.467, 20.462], [-4.741, -5.408, 20.467], [-7.756, 5.0, 20.462], [-8.752, -7.294, 20.464], [-5.745, -8.244, 20.469], [-8.766, 2.169, 20.463], [-5.743, 1.216, 20.47], [-2.742, 0.269, 20.47], [-2.739, -4.459, 21.998], [-7.758, 0.271, 21.995], [-4.744, -0.679, 22.001], [-3.737, -7.3, 21.999], [-8.764, -2.569, 21.998], [-5.749, -3.516, 21.996], [-4.741, -10.139, 21.996], [-9.762, -5.406, 21.994], [-6.751, -6.352, 22.005], [-1.736, -1.622, 22.005], [-6.751, 3.108, 21.999], [-3.739, 2.162, 22.002], [-9.765, -0.673, 23.538], [-6.759, -1.62, 23.53], [-3.745, -2.569, 23.534], [-10.763, -3.516, 23.544], [-7.763, -4.453, 23.533], [-4.741, -5.403, 23.537], [-7.751, 4.999, 23.538], [-8.763, -7.297, 23.535], [-5.74, -8.248, 23.532], [-8.755, 2.161, 23.534], [-5.742, 1.212, 23.534], [-2.734, 0.269, 23.538]]}, "structure_relaxed_in_r2scan": {"lattice_angstrom": [[-8.027, 5.676, 0.0], [-4.013, -11.351, 0.0], [-2.8, 5.624, 41.986]], "species": ["Rh", "Rh", "Rh", "Rh", "Rh", "Rh", "Rh", "Rh", "Rh", "Rh", "Rh", "Rh", "Mg", "Mg", "Mg", "Mg", "Mg", "Mg", "Mg", "Mg", "Mg", "Mg", "Mg", "Mg", "Rh", "Rh", "Rh", "Rh", "Rh", "Rh", "Rh", "Rh", "Rh", "Rh", "Rh", "Rh", "Ge", "Ge", "Ge", "Ge", "Ge", "Ge", "Ge", "Ge", "Ge", "Ge", "Ge", "Mg", "Mg", "Ge", "Ge", "Ge", "Ge", "Ge", "Ge", "Ge", "Ge", "Ge", "Ge", "Ge", "Ge", "Ge", "Ge", "Ge", "Ge", "Ge", "Ge", "Ge", "Ge", "Ge", "Ge", "Ge", "Ge", "Ge", "Ge", "Ge", "Ge", "Ge", "Ge", "Ge", "Ge", "Ge", "Ge", "Ge", "Ge", "Ge", "Ge", "Ge", "Ge", "Ge", "Ge", "Ge", "Ge", "Ge", "Ge", "Ge", "Ge", "Ge", "Ge", "Ge", "Ge", "Ge", "Ge", "Ge", "Ge", "Ge", "Ge", "Ge", "Ge", "Ge", "Ge", "Ge", "Ge", "Ge", "Ge", "Ge", "Ge", "Ge", "Ge", "Ge", "Ge", "Ge", "Ge", "Ge", "Ge", "Ge", "Ge", "Ge", "Ge", "Ge", "Ge", "Ge", "Ge", "Ge", "Ge", "Ge", "Ge", "Ge", "Ge", "Ge", "Ge", "Ge", "Ge", "Ge", "Ge", "Ge", "Ge", "Ge", "Ge", "Ge", "Ge", "Ge", "Ge", "Ge", "Ge", "Ge", "Ge", "Ge", "Ge", "Ge", "Ge", "Ge", "Ge", "Ge", "Ge", "Ge", "Ge", "Mg", "Ge", "Ge", "Ge", "Mg", "Ge", "Ge", "Ge", "Ge", "Ge", "Ge", "Ge", "Ge", "Rh", "Rh", "Rh", "Rh", "Rh", "Rh", "Rh", "Rh", "Rh", "Rh", "Rh", "Rh", "Mg", "Mg", "Mg", "Mg", "Mg", "Mg", "Mg", "Mg", "Mg", "Mg", "Mg", "Mg", "Rh", "Rh", "Rh", "Rh", "Rh", "Rh", "Rh", "Rh", "Rh", "Rh", "Rh", "Rh", "Mg", "Mg", "Mg", "Mg", "Mg", "Mg", "Mg", "Mg", "Mg", "Mg", "Mg", "Mg", "Rh", "Rh", "Rh", "Rh", "Rh", "Rh", "Rh", "Rh", "Rh", "Rh", "Rh", "Rh", "Mg", "Mg", "Mg", "Mg", "Mg", "Mg", "Mg", "Mg", "Mg", "Mg", "Mg", "Mg"], "cartesian_positions_angstrom": [[-7.965, 5.052, -16.895], [-4.945, -5.34, -16.906], [-10.98, -3.443, -16.895], [-6.971, -1.581, -16.892], [-8.956, 2.212, -16.896], [-5.954, 1.274, -16.889], [-2.933, 0.326, -16.878], [-3.936, -2.529, -16.89], [-5.957, -8.185, -16.88], [-8.977, -7.232, -16.881], [-9.964, -0.627, -16.895], [-7.972, -4.395, -16.89], [-4.954, -0.645, -15.409], [-6.971, -6.276, -15.386], [-5.95, -3.471, -15.384], [-7.962, 0.305, -15.375], [-10.005, -5.324, -15.365], [-6.962, 3.172, -15.367], [-3.957, -7.212, -15.379], [-4.934, -10.076, -15.366], [-2.919, -4.418, -15.361], [-1.911, -1.594, -15.352], [-8.982, -2.516, -15.354], [-3.948, 2.234, -15.329], [-2.911, 0.267, -13.732], [-5.978, 1.19, -13.692], [-9.053, -7.202, -13.623], [-5.928, -8.049, -13.629], [-7.956, -4.402, -13.611], [-4.958, -5.317, -13.572], [-3.943, -2.533, -13.608], [-8.823, 2.21, -13.578], [-9.975, -0.652, -13.547], [-11.114, -3.351, -13.552], [-6.898, -1.661, -13.539], [-7.991, 5.045, -13.413], [-10.016, -5.262, -12.447], [-4.864, -0.592, -12.42], [-5.16, -9.972, -12.427], [-7.927, 0.2, -12.401], [-2.812, -4.313, -12.391], [-7.104, -6.341, -12.344], [-8.975, -2.559, -12.293], [-6.78, 3.013, -12.248], [-5.902, -3.488, -12.283], [-2.033, -1.609, -12.238], [-3.968, -7.11, -12.212], [-3.938, 2.213, -12.138], [-8.055, 5.059, -10.604], [-9.49, -4.036, -10.279], [-4.323, 0.114, -10.081], [-2.042, 1.16, -10.043], [-7.666, -5.666, -9.981], [-8.049, 0.266, -9.964], [-2.198, -4.35, -9.956], [-6.193, 1.855, -9.97], [-5.734, -4.243, -9.929], [-3.989, -5.986, -9.924], [-9.998, -2.91, -8.075], [-6.043, -8.643, -8.082], [-8.021, -1.397, -8.098], [-8.048, 4.388, -8.093], [-4.051, -1.331, -8.041], [-2.043, -2.766, -8.047], [-7.956, -7.1, -8.01], [-5.989, -2.789, -7.998], [-4.034, -7.274, -7.92], [-6.048, 3.013, -7.878], [-6.02, -4.257, -6.02], [-6.02, 1.419, -6.02], [-2.007, -4.257, -6.02], [-2.007, 1.419, -6.02], [-10.033, -4.257, -6.02], [-4.013, 0.0, -6.02], [-8.027, -5.676, -6.02], [0.0, 0.0, -6.02], [-4.013, -5.676, -6.02], [-8.027, 0.0, -6.02], [-4.013, -1.419, -4.013], [-8.027, -7.095, -4.013], [-8.027, 4.257, -4.013], [-4.013, -7.095, -4.013], [-8.027, -1.419, -4.013], [-6.02, -8.514, -4.013], [-6.02, -2.838, -4.013], [-10.033, -2.838, -4.013], [-2.007, -2.838, -4.013], [-6.02, 2.838, -4.013], [-2.007, 1.419, -2.007], [-6.02, -4.257, -2.007], [-10.033, -4.257, -2.007], [-2.007, -4.257, -2.007], [-6.02, 1.419, -2.007], [-4.013, -5.676, -2.007], [-4.013, 0.0, -2.007], [-8.027, 0.0, -2.007], [0.0, 0.0, -2.007], [-8.027, -5.676, -2.007], [-4.013, -7.095, 0.0], [-4.013, -1.419, 0.0], [-8.027, -1.419, 0.0], [-8.027, 4.257, 0.0], [-8.027, -7.095, 0.0], [-2.007, -2.838, 0.0], [-6.02, -8.514, 0.0], [-6.02, 2.838, 0.0], [-10.033, -2.838, 0.0], [-6.02, -2.838, 0.0], [-2.007, -4.257, 2.007], [-2.007, 1.419, 2.007], [-6.02, 1.419, 2.007], [-10.033, -4.257, 2.007], [-6.02, -4.257, 2.007], [0.0, 0.0, 2.007], [-4.013, -5.676, 2.007], [-8.027, -5.676, 2.007], [-8.027, 0.0, 2.007], [-4.013, 0.0, 2.007], [-8.027, 4.257, 4.013], [-4.013, -7.095, 4.013], [-8.027, -7.095, 4.013], [-8.027, -1.419, 4.013], [-4.013, -1.419, 4.013], [-10.033, -2.838, 4.013], [-2.007, -2.838, 4.013], [-6.02, -2.838, 4.013], [-6.02, 2.838, 4.013], [-6.02, -8.514, 4.013], [-10.033, -4.257, 6.02], [-2.007, -4.257, 6.02], [-6.02, -4.257, 6.02], [-6.02, 1.419, 6.02], [-2.007, 1.419, 6.02], [-8.027, 0.0, 6.02], [0.0, 0.0, 6.02], [-4.013, 0.0, 6.02], [-8.027, -5.676, 6.02], [-4.013, -5.676, 6.02], [-10.05, -2.821, 7.999], [-8.003, 4.25, 8.012], [-3.99, -1.458, 8.014], [-1.966, -2.831, 8.008], [-4.008, -7.062, 8.027], [-8.047, -1.438, 8.014], [-6.008, -8.493, 8.048], [-6.044, -2.844, 8.031], [-6.011, 2.798, 8.042], [-8.04, -7.085, 8.069], [-4.034, -5.485, 9.91], [-6.032, 1.203, 9.938], [-11.989, -5.669, 10.004], [-10.063, -4.209, 10.009], [-3.911, -0.035, 10.017], [-1.944, -4.21, 10.029], [-8.055, -5.619, 10.07], [-5.958, -9.904, 10.08], [-6.057, -4.137, 10.098], [-8.096, -0.117, 10.085], [-5.993, -8.265, 11.948], [-7.75, 4.234, 11.962], [-5.976, 2.496, 11.945], [-4.109, -6.705, 11.978], [-8.178, -7.226, 11.964], [-10.318, -2.796, 12.006], [-1.733, -2.8, 12.053], [-3.721, -1.15, 12.202], [-8.4, -1.264, 12.33], [-6.088, -3.151, 12.485], [-4.618, -5.459, 14.241], [-5.788, 1.369, 14.246], [-7.819, -4.496, 14.213], [-3.697, -2.628, 14.319], [-7.729, 4.993, 14.316], [-2.829, 0.132, 14.317], [-10.715, -3.538, 14.339], [-5.757, -8.362, 14.38], [-9.674, -0.631, 14.435], [-8.965, 2.2, 14.408], [-8.658, -7.185, 14.412], [-6.825, -1.56, 14.531], [-5.814, -3.58, 15.508], [-4.73, -10.193, 15.543], [-3.768, 2.139, 15.556], [-6.618, -6.374, 15.581], [-9.76, -5.383, 15.622], [-3.699, -7.35, 15.601], [-6.762, 3.165, 15.62], [-7.722, 0.405, 15.645], [-4.866, -0.547, 15.643], [-2.737, -4.558, 15.733], [-8.775, -2.575, 15.716], [-1.673, -1.562, 15.729], [-3.774, -2.547, 17.346], [-7.728, -4.481, 17.364], [-5.738, -8.255, 17.375], [-8.734, -7.299, 17.381], [-4.747, -5.417, 17.383], [-2.764, 0.293, 17.39], [-5.743, 1.252, 17.412], [-6.748, -1.626, 17.41], [-10.784, -3.52, 17.408], [-7.738, 5.014, 17.421], [-9.748, -0.684, 17.435], [-8.758, 2.18, 17.434], [-9.745, -5.404, 18.912], [-2.757, -4.444, 18.906], [-6.739, -6.357, 18.92], [-1.749, -1.604, 18.917], [-5.745, -3.522, 18.909], [-4.756, -10.134, 18.923], [-8.752, -2.588, 18.921], [-3.73, 2.175, 18.926], [-4.751, -0.668, 18.919], [-3.748, -7.3, 18.924], [-6.738, 3.121, 18.935], [-7.74, 0.277, 18.93], [-9.761, -0.671, 20.456], [-6.752, -1.626, 20.46], [-3.742, -2.562, 20.455], [-10.763, -3.514, 20.463], [-7.748, -4.463, 20.463], [-4.739, -5.404, 20.464], [-7.755, 5.005, 20.463], [-8.75, -7.289, 20.468], [-5.741, -8.239, 20.47], [-8.764, 2.17, 20.459], [-5.741, 1.221, 20.47], [-2.742, 0.274, 20.467], [-2.736, -4.455, 22.004], [-7.756, 0.274, 22.001], [-4.742, -0.678, 22.006], [-3.735, -7.293, 22.011], [-8.761, -2.568, 22.007], [-5.744, -3.511, 22.001], [-4.739, -10.134, 22.008], [-9.76, -5.401, 22.009], [-6.748, -6.348, 22.018], [-1.736, -1.618, 22.009], [-6.748, 3.115, 22.006], [-3.736, 2.169, 22.01], [-9.761, -0.672, 23.554], [-6.758, -1.616, 23.544], [-3.743, -2.568, 23.546], [-10.762, -3.51, 23.565], [-7.755, -4.452, 23.554], [-4.743, -5.396, 23.555], [-7.749, 5.003, 23.558], [-8.759, -7.293, 23.556], [-5.738, -8.243, 23.552], [-8.756, 2.166, 23.545], [-5.739, 1.216, 23.545], [-2.729, 0.273, 23.551]]}}, {"contact_face": "(210)", "contact_strains_percent": [6.0, 0.6], "area_angstrom2": 68.3, "formula": "Ge74Mg27Rh31", "electron_barrier_eV": 0.7, "hole_barrier_eV": -0.04, "interface_energy_J_per_m2": -0.19, "k_mesh": [4, 4, 1], "largest_force_eV_per_angstrom": 0.072, "relaxation_settled": true, "thickest_mixed_layer_angstrom": 1.8, "contact_atoms": 58, "contact_atoms_over_3.6_angstrom_from_the_semiconductors": 30, "structure_from_the_learned_potential": {"lattice_angstrom": [[4.013, 5.676, 0.0], [-8.027, 5.676, 0.0], [1.517, 1.459, 37.206]], "species": ["Rh", "Rh", "Rh", "Mg", "Mg", "Mg", "Rh", "Rh", "Rh", "Mg", "Mg", "Mg", "Rh", "Rh", "Ge", "Ge", "Ge", "Ge", "Ge", "Mg", "Rh", "Rh", "Ge", "Ge", "Ge", "Ge", "Ge", "Ge", "Ge", "Ge", "Ge", "Ge", "Ge", "Ge", "Ge", "Ge", "Ge", "Ge", "Ge", "Ge", "Ge", "Ge", "Ge", "Ge", "Ge", "Ge", "Ge", "Ge", "Ge", "Ge", "Ge", "Ge", "Ge", "Ge", "Ge", "Ge", "Ge", "Ge", "Ge", "Ge", "Ge", "Ge", "Ge", "Ge", "Ge", "Ge", "Ge", "Ge", "Ge", "Ge", "Ge", "Ge", "Ge", "Ge", "Ge", "Ge", "Ge", "Ge", "Ge", "Ge", "Ge", "Ge", "Ge", "Ge", "Ge", "Ge", "Ge", "Ge", "Ge", "Ge", "Rh", "Rh", "Rh", "Mg", "Mg", "Ge", "Rh", "Rh", "Rh", "Mg", "Mg", "Mg", "Rh", "Rh", "Rh", "Mg", "Mg", "Mg", "Rh", "Rh", "Rh", "Mg", "Mg", "Mg", "Rh", "Rh", "Rh", "Mg", "Mg", "Mg", "Rh", "Rh", "Rh", "Mg", "Mg", "Mg", "Rh", "Rh", "Rh", "Mg", "Mg", "Mg"], "cartesian_positions_angstrom": [[0.808, 3.868, -15.232], [-4.551, 7.666, -15.19], [-1.88, 5.782, -15.161], [0.651, 6.587, -14.604], [-2.001, 8.403, -14.537], [3.289, 4.648, -14.537], [-6.135, 5.338, -13.781], [-0.839, 1.692, -13.591], [-3.394, 3.509, -13.599], [-0.762, 4.417, -13.25], [-6.234, 7.985, -13.25], [-3.631, 6.24, -13.156], [-3.719, 8.962, -12.242], [-1.217, 7.176, -12.194], [-7.788, 5.79, -12.109], [-5.216, 3.935, -11.993], [1.284, 7.366, -12.02], [-2.022, 5.168, -10.97], [2.248, 4.02, -11.085], [-0.252, 2.784, -10.898], [0.347, 5.372, -10.521], [-5.544, 7.392, -10.35], [-2.94, 7.634, -10.345], [-4.333, 5.242, -10.042], [2.006, 6.892, -9.61], [-7.578, 6.126, -9.651], [0.104, 4.387, -8.222], [-5.981, 8.454, -8.16], [-2.087, 8.43, -8.072], [-3.974, 9.973, -7.993], [-4.077, 4.115, -7.928], [-1.949, 2.94, -7.914], [-2.007, 7.095, -6.02], [-6.02, 7.095, -6.02], [2.007, 7.095, -6.02], [-4.013, 5.676, -6.02], [-8.027, 5.676, -6.02], [0.0, 5.676, -6.02], [-4.013, 4.257, -4.013], [-4.013, 9.932, -4.013], [0.0, 4.257, -4.013], [-2.007, 8.514, -4.013], [-6.02, 8.514, -4.013], [-2.007, 2.838, -4.013], [-2.007, 7.095, -2.007], [-6.02, 7.095, -2.007], [2.007, 7.095, -2.007], [-4.013, 5.676, -2.007], [-8.027, 5.676, -2.007], [0.0, 5.676, -2.007], [-4.013, 4.257, 0.0], [-4.013, 9.932, 0.0], [0.0, 4.257, 0.0], [-2.007, 8.514, 0.0], [-6.02, 8.514, 0.0], [-2.007, 2.838, 0.0], [-2.007, 7.095, 2.007], [-6.02, 7.095, 2.007], [2.007, 7.095, 2.007], [-4.013, 5.676, 2.007], [-8.027, 5.676, 2.007], [0.0, 5.676, 2.007], [-4.013, 4.257, 4.013], [-4.013, 9.932, 4.013], [0.0, 4.257, 4.013], [-2.007, 8.514, 4.013], [-6.02, 8.514, 4.013], [-2.007, 2.838, 4.013], [-2.007, 7.095, 6.02], [-6.02, 7.095, 6.02], [2.007, 7.095, 6.02], [-4.013, 5.676, 6.02], [-8.027, 5.676, 6.02], [0.0, 5.676, 6.02], [-4.042, 9.829, 7.93], [-4.015, 4.158, 7.932], [-1.935, 2.918, 7.989], [1.917, 2.852, 8.014], [-2.002, 8.421, 8.147], [0.018, 4.429, 8.173], [3.863, 5.659, 9.804], [-4.032, 5.652, 9.807], [-6.117, 6.882, 9.83], [-1.896, 1.688, 10.072], [-2.247, 7.271, 10.411], [0.32, 5.674, 10.457], [-4.678, 9.796, 11.618], [-1.225, 3.246, 12.052], [-6.17, 7.568, 12.146], [-3.777, 5.228, 12.196], [-1.344, 5.856, 12.247], [0.992, 4.202, 12.289], [-3.633, 7.722, 12.4], [-1.289, 8.704, 13.163], [1.315, 6.778, 13.165], [-3.81, 10.824, 13.649], [-0.024, 1.933, 13.827], [-5.467, 5.867, 13.844], [-2.768, 3.781, 13.843], [-0.237, 4.654, 14.639], [-5.509, 8.495, 14.644], [-2.803, 6.507, 14.661], [2.373, 5.411, 15.233], [-2.978, 9.212, 15.25], [-0.302, 7.297, 15.243], [-1.785, 2.338, 15.977], [-4.484, 4.26, 15.971], [-7.118, 6.204, 16.091], [0.75, 3.15, 16.624], [-1.942, 4.982, 16.641], [-4.579, 6.927, 16.618], [0.588, 5.776, 17.314], [-2.044, 7.639, 17.322], [-4.736, 9.553, 17.319], [-0.88, 0.84, 17.998], [-3.538, 2.74, 17.973], [-6.206, 4.612, 17.986], [-0.996, 3.484, 18.656], [-3.686, 5.392, 18.648], [-6.337, 7.28, 18.667], [1.53, 4.247, 19.322], [-1.139, 6.122, 19.337], [-3.8, 8.021, 19.336], [1.381, 6.899, 19.996], [-1.264, 8.772, 19.995], [-3.933, 10.666, 19.985], [-0.077, 1.963, 20.68], [-2.753, 3.877, 20.657], [-5.413, 5.744, 20.691], [-0.212, 4.612, 21.355], [-2.857, 6.484, 21.342], [-5.584, 8.385, 21.322]]}, "structure_relaxed_in_r2scan": {"lattice_angstrom": [[4.013, 5.676, 0.0], [-8.027, 5.676, 0.0], [1.493, 1.414, 37.213]], "species": ["Rh", "Rh", "Rh", "Mg", "Mg", "Mg", "Rh", "Rh", "Rh", "Mg", "Mg", "Mg", "Rh", "Rh", "Ge", "Ge", "Ge", "Ge", "Ge", "Mg", "Rh", "Rh", "Ge", "Ge", "Ge", "Ge", "Ge", "Ge", "Ge", "Ge", "Ge", "Ge", "Ge", "Ge", "Ge", "Ge", "Ge", "Ge", "Ge", "Ge", "Ge", "Ge", "Ge", "Ge", "Ge", "Ge", "Ge", "Ge", "Ge", "Ge", "Ge", "Ge", "Ge", "Ge", "Ge", "Ge", "Ge", "Ge", "Ge", "Ge", "Ge", "Ge", "Ge", "Ge", "Ge", "Ge", "Ge", "Ge", "Ge", "Ge", "Ge", "Ge", "Ge", "Ge", "Ge", "Ge", "Ge", "Ge", "Ge", "Ge", "Ge", "Ge", "Ge", "Ge", "Ge", "Ge", "Ge", "Ge", "Ge", "Ge", "Rh", "Rh", "Rh", "Mg", "Mg", "Ge", "Rh", "Rh", "Rh", "Mg", "Mg", "Mg", "Rh", "Rh", "Rh", "Mg", "Mg", "Mg", "Rh", "Rh", "Rh", "Mg", "Mg", "Mg", "Rh", "Rh", "Rh", "Mg", "Mg", "Mg", "Rh", "Rh", "Rh", "Mg", "Mg", "Mg", "Rh", "Rh", "Rh", "Mg", "Mg", "Mg"], "cartesian_positions_angstrom": [[0.823, 3.886, -15.268], [-4.546, 7.665, -15.219], [-1.877, 5.805, -15.189], [0.657, 6.587, -14.591], [-2.006, 8.414, -14.534], [3.311, 4.641, -14.547], [-6.124, 5.357, -13.82], [-0.82, 1.694, -13.636], [-3.41, 3.54, -13.638], [-0.793, 4.403, -13.29], [-6.208, 7.998, -13.271], [-3.605, 6.271, -13.173], [-3.69, 8.988, -12.205], [-1.141, 7.198, -12.2], [-7.757, 5.818, -12.14], [-5.221, 3.968, -12.024], [1.34, 7.424, -12.028], [-1.991, 5.176, -10.99], [2.237, 4.044, -11.135], [-0.221, 2.781, -10.926], [0.363, 5.378, -10.458], [-5.556, 7.42, -10.352], [-2.89, 7.604, -10.349], [-4.324, 5.274, -10.053], [2.033, 6.909, -9.627], [-7.553, 6.111, -9.659], [0.09, 4.372, -8.199], [-6.009, 8.467, -8.145], [-2.098, 8.419, -8.075], [-3.989, 9.966, -7.989], [-4.092, 4.134, -7.939], [-1.968, 2.94, -7.899], [-2.007, 7.095, -6.02], [-6.02, 7.095, -6.02], [2.007, 7.095, -6.02], [-4.013, 5.676, -6.02], [-8.027, 5.676, -6.02], [0.0, 5.676, -6.02], [-4.013, 4.257, -4.013], [-4.013, 9.932, -4.013], [0.0, 4.257, -4.013], [-2.007, 8.514, -4.013], [-6.02, 8.514, -4.013], [-2.007, 2.838, -4.013], [-2.007, 7.095, -2.007], [-6.02, 7.095, -2.007], [2.007, 7.095, -2.007], [-4.013, 5.676, -2.007], [-8.027, 5.676, -2.007], [0.0, 5.676, -2.007], [-4.013, 4.257, 0.0], [-4.013, 9.932, 0.0], [0.0, 4.257, 0.0], [-2.007, 8.514, 0.0], [-6.02, 8.514, 0.0], [-2.007, 2.838, 0.0], [-2.007, 7.095, 2.007], [-6.02, 7.095, 2.007], [2.007, 7.095, 2.007], [-4.013, 5.676, 2.007], [-8.027, 5.676, 2.007], [0.0, 5.676, 2.007], [-4.013, 4.257, 4.013], [-4.013, 9.932, 4.013], [0.0, 4.257, 4.013], [-2.007, 8.514, 4.013], [-6.02, 8.514, 4.013], [-2.007, 2.838, 4.013], [-2.007, 7.095, 6.02], [-6.02, 7.095, 6.02], [2.007, 7.095, 6.02], [-4.013, 5.676, 6.02], [-8.027, 5.676, 6.02], [0.0, 5.676, 6.02], [-4.036, 9.843, 7.939], [-4.011, 4.164, 7.922], [-1.924, 2.94, 7.959], [1.936, 2.851, 8.017], [-1.998, 8.434, 8.136], [0.042, 4.434, 8.16], [3.874, 5.683, 9.819], [-4.0, 5.656, 9.809], [-6.093, 6.885, 9.839], [-1.901, 1.701, 10.04], [-2.237, 7.331, 10.417], [0.328, 5.696, 10.44], [-4.699, 9.8, 11.61], [-1.259, 3.238, 12.039], [-6.142, 7.585, 12.17], [-3.77, 5.238, 12.194], [-1.348, 5.856, 12.222], [0.949, 4.19, 12.245], [-3.62, 7.742, 12.4], [-1.274, 8.678, 13.148], [1.288, 6.757, 13.156], [-3.795, 10.813, 13.668], [-0.057, 1.92, 13.8], [-5.456, 5.839, 13.849], [-2.776, 3.775, 13.843], [-0.243, 4.654, 14.618], [-5.517, 8.501, 14.635], [-2.778, 6.492, 14.638], [2.361, 5.422, 15.216], [-2.956, 9.182, 15.231], [-0.291, 7.31, 15.252], [-1.773, 2.342, 15.963], [-4.476, 4.268, 15.958], [-7.115, 6.209, 16.079], [0.752, 3.161, 16.634], [-1.939, 4.978, 16.647], [-4.557, 6.937, 16.612], [0.59, 5.778, 17.3], [-2.038, 7.633, 17.313], [-4.728, 9.552, 17.299], [-0.878, 0.835, 17.996], [-3.537, 2.739, 17.967], [-6.2, 4.613, 17.967], [-1.007, 3.472, 18.657], [-3.687, 5.378, 18.644], [-6.339, 7.271, 18.654], [1.519, 4.233, 19.31], [-1.142, 6.107, 19.333], [-3.813, 7.996, 19.333], [1.365, 6.884, 19.983], [-1.28, 8.757, 19.982], [-3.932, 10.635, 19.967], [-0.101, 1.922, 20.67], [-2.779, 3.839, 20.657], [-5.436, 5.713, 20.671], [-0.239, 4.575, 21.344], [-2.872, 6.442, 21.34], [-5.611, 8.347, 21.315]]}}, {"contact_face": "(100)", "contact_strains_percent": [6.0, -0.0], "area_angstrom2": 91.1, "formula": "Ge103Mg39Rh45", "electron_barrier_eV": 0.65, "hole_barrier_eV": -0.0, "interface_energy_J_per_m2": -0.13, "k_mesh": [4, 2, 1], "largest_force_eV_per_angstrom": 0.115, "relaxation_settled": true, "thickest_mixed_layer_angstrom": 0.7, "contact_atoms": 84, "contact_atoms_over_3.6_angstrom_from_the_semiconductors": 47, "structure_from_the_learned_potential": {"lattice_angstrom": [[4.013, 5.676, 0.0], [-12.04, 5.676, 0.0], [5.116, 0.357, 39.616]], "species": ["Rh", "Rh", "Rh", "Rh", "Rh", "Rh", "Rh", "Rh", "Rh", "Mg", "Mg", "Mg", "Mg", "Mg", "Mg", "Mg", "Mg", "Mg", "Rh", "Rh", "Rh", "Rh", "Rh", "Rh", "Rh", "Rh", "Ge", "Rh", "Ge", "Ge", "Ge", "Ge", "Ge", "Ge", "Mg", "Ge", "Ge", "Ge", "Ge", "Ge", "Ge", "Ge", "Ge", "Ge", "Ge", "Ge", "Ge", "Ge", "Ge", "Ge", "Ge", "Ge", "Ge", "Ge", "Ge", "Ge", "Ge", "Ge", "Ge", "Ge", "Ge", "Ge", "Ge", "Ge", "Ge", "Ge", "Ge", "Ge", "Ge", "Ge", "Ge", "Ge", "Ge", "Ge", "Ge", "Ge", "Ge", "Ge", "Ge", "Ge", "Ge", "Ge", "Ge", "Ge", "Ge", "Ge", "Ge", "Ge", "Ge", "Ge", "Ge", "Ge", "Ge", "Ge", "Ge", "Ge", "Ge", "Ge", "Ge", "Ge", "Ge", "Ge", "Ge", "Ge", "Ge", "Ge", "Ge", "Ge", "Ge", "Ge", "Ge", "Ge", "Ge", "Ge", "Ge", "Ge", "Ge", "Ge", "Ge", "Ge", "Ge", "Ge", "Ge", "Ge", "Ge", "Mg", "Mg", "Ge", "Ge", "Ge", "Ge", "Ge", "Rh", "Rh", "Ge", "Rh", "Rh", "Rh", "Rh", "Rh", "Rh", "Rh", "Mg", "Mg", "Mg", "Mg", "Mg", "Mg", "Mg", "Mg", "Mg", "Rh", "Rh", "Rh", "Rh", "Rh", "Rh", "Rh", "Rh", "Rh", "Mg", "Mg", "Mg", "Mg", "Mg", "Mg", "Mg", "Mg", "Mg", "Rh", "Rh", "Rh", "Rh", "Rh", "Rh", "Rh", "Rh", "Rh", "Mg", "Mg", "Mg", "Mg", "Mg", "Mg", "Mg", "Mg", "Mg"], "cartesian_positions_angstrom": [[-0.252, 5.07, -16.824], [-6.486, 6.368, -16.824], [-2.891, 8.901, -16.82], [-6.061, 9.497, -16.823], [2.842, 4.421, -16.82], [-9.628, 6.98, -16.809], [-0.681, 1.98, -16.81], [-3.312, 5.736, -16.771], [-3.774, 2.616, -16.754], [1.564, 6.355, -15.46], [-8.262, 5.082, -15.414], [-4.69, 7.668, -15.398], [-11.445, 5.682, -15.397], [-1.537, 7.036, -15.335], [-5.126, 4.508, -15.35], [-7.852, 8.229, -15.322], [1.04, 3.162, -15.288], [-1.963, 3.896, -15.17], [-6.459, 6.292, -13.72], [-9.654, 6.815, -13.701], [-6.0, 9.558, -13.684], [-3.482, 6.058, -13.648], [2.724, 4.383, -13.616], [-3.835, 2.729, -13.527], [-0.624, 1.694, -13.503], [-6.934, 3.341, -13.495], [1.308, 6.284, -12.798], [-0.225, 4.474, -12.473], [-1.62, 7.082, -12.476], [-11.468, 5.442, -12.462], [-8.253, 5.168, -12.46], [-4.892, 7.751, -12.48], [-4.991, 4.579, -12.395], [1.413, 2.779, -12.199], [-7.775, 8.154, -12.208], [-2.08, 3.077, -11.865], [-0.02, 5.45, -10.177], [-8.055, 5.847, -10.078], [-4.16, 5.467, -10.104], [-5.917, 7.213, -10.098], [-2.046, 6.835, -10.054], [0.074, 0.159, -10.024], [-2.089, 1.396, -9.992], [-10.04, 7.36, -9.967], [-2.053, 8.431, -8.111], [-7.996, 4.311, -8.089], [-7.967, 9.988, -8.059], [-5.971, 8.555, -8.036], [-0.017, 4.238, -8.025], [-2.042, 2.822, -7.998], [-4.081, 4.186, -8.017], [2.04, 2.947, -7.93], [-6.02, 7.095, -6.02], [-2.007, 7.095, -6.02], [-10.033, 7.095, -6.02], [-2.007, 1.419, -6.02], [-8.027, 5.676, -6.02], [-4.013, 5.676, -6.02], [0.0, 0.0, -6.02], [0.0, 5.676, -6.02], [-8.027, 4.257, -4.013], [-4.013, 4.257, -4.013], [-8.027, 9.932, -4.013], [0.0, 4.257, -4.013], [-6.02, 8.514, -4.013], [-6.02, 2.838, -4.013], [2.007, 2.838, -4.013], [-2.007, 2.838, -4.013], [-6.02, 7.095, -2.007], [-2.007, 7.095, -2.007], [-10.033, 7.095, -2.007], [-2.007, 1.419, -2.007], [-8.027, 5.676, -2.007], [-4.013, 5.676, -2.007], [0.0, 0.0, -2.007], [0.0, 5.676, -2.007], [-8.027, 4.257, 0.0], [-4.013, 4.257, 0.0], [-8.027, 9.932, 0.0], [0.0, 4.257, 0.0], [-6.02, 8.514, 0.0], [-6.02, 2.838, 0.0], [2.007, 2.838, 0.0], [-2.007, 2.838, 0.0], [-6.02, 7.095, 2.007], [-2.007, 7.095, 2.007], [-10.033, 7.095, 2.007], [-2.007, 1.419, 2.007], [-8.027, 5.676, 2.007], [-4.013, 5.676, 2.007], [0.0, 0.0, 2.007], [0.0, 5.676, 2.007], [-8.027, 4.257, 4.013], [-4.013, 4.257, 4.013], [-8.027, 9.932, 4.013], [0.0, 4.257, 4.013], [-6.02, 8.514, 4.013], [-6.02, 2.838, 4.013], [2.007, 2.838, 4.013], [-2.007, 2.838, 4.013], [-6.02, 7.095, 6.02], [-2.007, 7.095, 6.02], [-10.033, 7.095, 6.02], [-2.007, 1.419, 6.02], [-8.027, 5.676, 6.02], [-4.013, 5.676, 6.02], [0.0, 0.0, 6.02], [0.0, 5.676, 6.02], [-6.046, 8.529, 7.967], [-6.02, 2.934, 7.976], [-8.075, 9.886, 8.009], [-3.954, 4.262, 8.031], [-1.957, 2.833, 8.032], [0.032, 4.264, 8.038], [-8.07, 4.3, 8.094], [-10.057, 8.438, 8.126], [-6.083, 7.04, 9.888], [-1.977, 7.266, 9.981], [-3.903, 5.743, 10.001], [-1.928, 1.415, 10.045], [-0.022, 5.726, 10.027], [-8.054, 11.194, 10.063], [-8.18, 5.525, 10.289], [-10.18, 7.18, 10.341], [-5.889, 8.41, 11.954], [-3.535, 2.211, 12.177], [-6.073, 5.641, 12.185], [-8.71, 10.015, 12.21], [-2.391, 8.304, 12.259], [0.027, 4.825, 12.348], [-0.705, 1.795, 12.45], [-3.271, 5.225, 12.448], [-8.206, 4.221, 12.566], [1.546, 2.711, 12.594], [-9.009, 6.446, 12.847], [-4.382, 7.161, 13.536], [-11.221, 5.682, 13.588], [-7.604, 8.228, 13.574], [1.8, 5.966, 13.628], [-1.781, 3.653, 13.628], [-1.385, 6.524, 13.624], [-4.906, 3.954, 13.724], [-5.742, 9.339, 15.14], [-6.323, 6.063, 15.19], [-8.939, 9.9, 15.265], [-2.761, 8.55, 15.257], [-3.563, 2.219, 15.288], [-0.44, 1.693, 15.319], [-0.015, 4.809, 15.336], [-3.17, 5.412, 15.362], [-9.432, 6.844, 15.422], [-7.557, 8.019, 16.701], [-4.533, 7.352, 16.709], [-11.155, 5.46, 16.751], [-4.985, 4.157, 16.73], [-1.798, 3.542, 16.763], [1.772, 6.064, 16.771], [-1.377, 6.708, 16.761], [-8.05, 4.821, 16.763], [1.304, 2.989, 16.828], [-3.176, 5.443, 18.275], [-3.598, 2.301, 18.278], [-0.042, 4.85, 18.305], [-6.273, 6.087, 18.249], [-2.725, 8.582, 18.263], [-9.368, 6.734, 18.286], [-5.821, 9.244, 18.258], [-0.468, 1.667, 18.296], [-8.914, 9.878, 18.288], [-1.376, 6.717, 19.777], [-1.809, 3.563, 19.794], [1.773, 6.092, 19.796], [-4.506, 7.337, 19.765], [-4.955, 4.184, 19.773], [-7.599, 7.984, 19.779], [-8.054, 4.822, 19.766], [1.318, 2.946, 19.786], [-11.165, 5.461, 19.784], [-3.166, 5.454, 21.268], [-3.588, 2.298, 21.278], [-0.008, 4.844, 21.293], [-6.29, 6.078, 21.276], [-2.723, 8.592, 21.276], [-9.388, 6.727, 21.276], [-5.822, 9.228, 21.27], [-0.446, 1.689, 21.306], [-8.95, 9.874, 21.299]]}, "structure_relaxed_in_r2scan": {"lattice_angstrom": [[4.013, 5.676, 0.0], [-12.04, 5.676, 0.0], [5.116, 0.351, 39.606]], "species": ["Rh", "Rh", "Rh", "Rh", "Rh", "Rh", "Rh", "Rh", "Rh", "Mg", "Mg", "Mg", "Mg", "Mg", "Mg", "Mg", "Mg", "Mg", "Rh", "Rh", "Rh", "Rh", "Rh", "Rh", "Rh", "Rh", "Ge", "Rh", "Ge", "Ge", "Ge", "Ge", "Ge", "Ge", "Mg", "Ge", "Ge", "Ge", "Ge", "Ge", "Ge", "Ge", "Ge", "Ge", "Ge", "Ge", "Ge", "Ge", "Ge", "Ge", "Ge", "Ge", "Ge", "Ge", "Ge", "Ge", "Ge", "Ge", "Ge", "Ge", "Ge", "Ge", "Ge", "Ge", "Ge", "Ge", "Ge", "Ge", "Ge", "Ge", "Ge", "Ge", "Ge", "Ge", "Ge", "Ge", "Ge", "Ge", "Ge", "Ge", "Ge", "Ge", "Ge", "Ge", "Ge", "Ge", "Ge", "Ge", "Ge", "Ge", "Ge", "Ge", "Ge", "Ge", "Ge", "Ge", "Ge", "Ge", "Ge", "Ge", "Ge", "Ge", "Ge", "Ge", "Ge", "Ge", "Ge", "Ge", "Ge", "Ge", "Ge", "Ge", "Ge", "Ge", "Ge", "Ge", "Ge", "Ge", "Ge", "Ge", "Ge", "Ge", "Ge", "Ge", "Ge", "Mg", "Mg", "Ge", "Ge", "Ge", "Ge", "Ge", "Rh", "Rh", "Ge", "Rh", "Rh", "Rh", "Rh", "Rh", "Rh", "Rh", "Mg", "Mg", "Mg", "Mg", "Mg", "Mg", "Mg", "Mg", "Mg", "Rh", "Rh", "Rh", "Rh", "Rh", "Rh", "Rh", "Rh", "Rh", "Mg", "Mg", "Mg", "Mg", "Mg", "Mg", "Mg", "Mg", "Mg", "Rh", "Rh", "Rh", "Rh", "Rh", "Rh", "Rh", "Rh", "Rh", "Mg", "Mg", "Mg", "Mg", "Mg", "Mg", "Mg", "Mg", "Mg"], "cartesian_positions_angstrom": [[-0.244, 5.076, -16.828], [-6.486, 6.378, -16.838], [-2.888, 8.909, -16.822], [-6.079, 9.506, -16.831], [2.825, 4.426, -16.831], [-9.637, 6.981, -16.819], [-0.686, 2.002, -16.814], [-3.307, 5.75, -16.783], [-3.773, 2.632, -16.76], [1.569, 6.378, -15.482], [-8.266, 5.082, -15.407], [-4.705, 7.689, -15.39], [-11.462, 5.681, -15.39], [-1.541, 7.055, -15.317], [-5.126, 4.522, -15.333], [-7.862, 8.226, -15.311], [1.042, 3.145, -15.27], [-1.97, 3.928, -15.164], [-6.473, 6.301, -13.724], [-9.66, 6.794, -13.704], [-6.03, 9.568, -13.685], [-3.52, 6.103, -13.659], [2.715, 4.368, -13.611], [-3.8, 2.748, -13.555], [-0.663, 1.683, -13.534], [-6.957, 3.379, -13.496], [1.222, 6.266, -12.867], [-0.18, 4.395, -12.392], [-1.638, 7.125, -12.48], [-11.505, 5.457, -12.454], [-8.258, 5.171, -12.434], [-4.924, 7.774, -12.459], [-4.958, 4.582, -12.389], [1.425, 2.716, -12.156], [-7.774, 8.153, -12.209], [-2.062, 2.992, -11.824], [-0.0, 5.424, -10.145], [-8.049, 5.821, -10.063], [-4.147, 5.442, -10.099], [-5.898, 7.193, -10.082], [-2.017, 6.81, -10.057], [0.055, 0.15, -10.008], [-2.102, 1.385, -9.934], [-10.035, 7.324, -9.932], [-2.041, 8.417, -8.113], [-7.985, 4.3, -8.068], [-7.962, 9.983, -8.046], [-5.97, 8.547, -8.038], [0.006, 4.225, -8.006], [-2.024, 2.83, -7.974], [-4.066, 4.185, -8.005], [2.053, 2.936, -7.914], [-6.02, 7.095, -6.02], [-2.007, 7.095, -6.02], [-10.033, 7.095, -6.02], [-2.007, 1.419, -6.02], [-8.027, 5.676, -6.02], [-4.013, 5.676, -6.02], [0.0, 0.0, -6.02], [0.0, 5.676, -6.02], [-8.027, 4.257, -4.013], [-4.013, 4.257, -4.013], [-8.027, 9.932, -4.013], [0.0, 4.257, -4.013], [-6.02, 8.514, -4.013], [-6.02, 2.838, -4.013], [2.007, 2.838, -4.013], [-2.007, 2.838, -4.013], [-6.02, 7.095, -2.007], [-2.007, 7.095, -2.007], [-10.033, 7.095, -2.007], [-2.007, 1.419, -2.007], [-8.027, 5.676, -2.007], [-4.013, 5.676, -2.007], [0.0, 0.0, -2.007], [0.0, 5.676, -2.007], [-8.027, 4.257, 0.0], [-4.013, 4.257, 0.0], [-8.027, 9.932, 0.0], [0.0, 4.257, 0.0], [-6.02, 8.514, 0.0], [-6.02, 2.838, 0.0], [2.007, 2.838, 0.0], [-2.007, 2.838, 0.0], [-6.02, 7.095, 2.007], [-2.007, 7.095, 2.007], [-10.033, 7.095, 2.007], [-2.007, 1.419, 2.007], [-8.027, 5.676, 2.007], [-4.013, 5.676, 2.007], [0.0, 0.0, 2.007], [0.0, 5.676, 2.007], [-8.027, 4.257, 4.013], [-4.013, 4.257, 4.013], [-8.027, 9.932, 4.013], [0.0, 4.257, 4.013], [-6.02, 8.514, 4.013], [-6.02, 2.838, 4.013], [2.007, 2.838, 4.013], [-2.007, 2.838, 4.013], [-6.02, 7.095, 6.02], [-2.007, 7.095, 6.02], [-10.033, 7.095, 6.02], [-2.007, 1.419, 6.02], [-8.027, 5.676, 6.02], [-4.013, 5.676, 6.02], [0.0, 0.0, 6.02], [0.0, 5.676, 6.02], [-6.035, 8.525, 7.954], [-6.005, 2.919, 7.976], [-8.07, 9.872, 7.986], [-3.952, 4.262, 8.023], [-1.956, 2.823, 8.044], [0.036, 4.265, 8.031], [-8.052, 4.283, 8.074], [-10.058, 8.436, 8.097], [-6.108, 7.016, 9.859], [-1.965, 7.246, 9.976], [-3.897, 5.733, 9.998], [-1.893, 1.401, 10.058], [-0.008, 5.689, 10.054], [-8.029, 11.165, 10.04], [-8.192, 5.503, 10.252], [-10.158, 7.15, 10.257], [-5.918, 8.363, 11.942], [-3.524, 2.219, 12.19], [-6.076, 5.63, 12.188], [-8.719, 10.05, 12.211], [-2.369, 8.285, 12.242], [0.043, 4.794, 12.364], [-0.692, 1.884, 12.445], [-3.299, 5.231, 12.443], [-8.203, 4.177, 12.438], [1.639, 2.629, 12.414], [-8.994, 6.369, 12.925], [-4.391, 7.186, 13.547], [-11.257, 5.725, 13.618], [-7.636, 8.219, 13.57], [1.816, 5.971, 13.618], [-1.807, 3.698, 13.664], [-1.381, 6.536, 13.646], [-4.913, 3.952, 13.737], [-5.758, 9.363, 15.113], [-6.33, 6.074, 15.189], [-8.934, 9.908, 15.268], [-2.763, 8.546, 15.26], [-3.563, 2.218, 15.29], [-0.458, 1.704, 15.327], [-0.017, 4.832, 15.342], [-3.191, 5.437, 15.366], [-9.445, 6.853, 15.452], [-7.542, 8.019, 16.708], [-4.563, 7.373, 16.717], [-11.161, 5.458, 16.773], [-4.996, 4.166, 16.748], [-1.803, 3.551, 16.771], [1.776, 6.066, 16.799], [-1.378, 6.717, 16.778], [-8.051, 4.815, 16.774], [1.298, 3.008, 16.837], [-3.182, 5.45, 18.277], [-3.601, 2.308, 18.283], [-0.052, 4.86, 18.312], [-6.279, 6.084, 18.258], [-2.732, 8.579, 18.268], [-9.369, 6.739, 18.292], [-5.828, 9.254, 18.264], [-0.465, 1.672, 18.301], [-8.91, 9.875, 18.294], [-1.383, 6.725, 19.78], [-1.808, 3.561, 19.794], [1.773, 6.098, 19.792], [-4.513, 7.338, 19.77], [-4.96, 4.182, 19.781], [-7.598, 7.988, 19.775], [-8.062, 4.825, 19.773], [1.319, 2.954, 19.789], [-11.166, 5.467, 19.783], [-3.167, 5.45, 21.266], [-3.585, 2.298, 21.276], [-0.007, 4.847, 21.292], [-6.302, 6.082, 21.274], [-2.732, 8.59, 21.273], [-9.39, 6.739, 21.264], [-5.828, 9.225, 21.264], [-0.443, 1.696, 21.305], [-8.954, 9.881, 21.292]]}}], "notes_on_the_results": {"notes": ["at hole barriers under 0.02 eV the Fermi level is inside r²SCAN's own valence band, whose holes may hold the barrier up", "in 2 of its 4 cells the two crystals have mixed, so the interface isn't abrupt: the barrier there is that of the mixed layer found, and not of the contact's own crystal and face, and the interface energy includes the heat of that reaction, as far as this thin cell and short search let it go", "the search could add or remove atoms at the chemical potentials given, as if from a reservoir, and the interface energy includes what that gained; had the two crystals been their only source, with pure elements left over, the same cells would give 0.03 J/m², or less if those elements reacted in turn"]}, "run_times": ["structure search with the learned potential PET-MAD, 6 runs (100 to 252 atoms): 305 to 840 s each on 16 vCPUs (AMD EPYC, Intel Xeon).", "r²SCAN relaxation in our DFT code, 3 runs (132 to 195 atoms): 255 to 564 s each on 16 vCPUs (AMD EPYC, Intel Xeon).", "r²SCAN single point in our DFT code (195 atoms): 1,204 s on 60 vCPUs (Intel Xeon).", "r²SCAN relaxation in our DFT code (252 atoms): 428 s on 60 vCPUs (Intel Xeon).", "r²SCAN single point in our DFT code, 2 runs (187 to 252 atoms): 191 to 363 s each on 60 vCPUs (AMD EPYC, Intel Xeon).", "r²SCAN single point in our DFT code (132 atoms): 193 s on 16 vCPUs (AMD EPYC)."]}